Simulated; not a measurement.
{"formula": "K8I3Cl4", "space_group": "C2/m", "property": "orbital make-up of the electronic states", "method": {"name": "r²SCAN+rVV10, with Löwdin's projections of the states", "program": "our DFT code", "known_error": "In our tests on 61 crystals, our DFT code and VASP agreed within 0.05 eV on a centre and 1 point on a share nine times in ten, but another choice of orbitals often changes a share by 10 to 60% of itself, and typically moves a centre by 0.1 eV, or by 0.3 for an early metal's d and 0.7 for a metal's p."}, "notes": ["Our DFT code projects the states on free atoms' orbitals, made orthogonal by Löwdin's method, and our own script averages over energy, so counts and shares are approximate.", "A shell's centre is the mean energy of the middle 80% of its filled states, over all its element's atoms, and its marks are the means around their 10% and 90% points. Its count includes its share of the bonds, so a formally empty shell has one too.", "Energies are from the valence-band top, and states are counted down to −17 eV. A shell may have gaps between its marks, so its centre is a mean and needn't be a level. Weight in a distant band can pull a mark far out, and the centre too.", "The shares of the highest filled and the lowest empty state are means over any states that are degenerate with them. Those within 0.3 eV can differ, since a flatter band nearby can outweigh that state.", "These states are calculated without spin–orbit coupling, which would split I 5p.", "The remaining notes are on the crystal's structure and ground state.", "r²SCAN+rVV10 can choose the wrong magnetic order, or give one to a crystal that really has none."], "caution": "Some of these results are doubtful; see the notes after them.", "structure": {"cell": {"a": 13.262, "b": 13.274, "c": 9.368, "beta": 134.78}, "sites": [["K", "4g", 0, 0.2606, 0], ["K", "4h", 0, 0.2558, 0.5], ["K", "4i", 0.2632, 0, 0.5187], ["K", "4i", 0.27, 0, 0.0179], ["I", "2a", 0, 0, 0], ["I", "4e", 0.25, 0.25, 0], ["Cl", "2b", 0, 0.5, 0], ["Cl", "2d", 0, 0.5, 0.5], ["Cl", "4f", 0.25, 0.25, 0.5]], "relaxed_in": "r²SCAN+rVV10", "starting_structure": "a calculated one from the Alexandria database"}, "values": {"filled_shells": {"K 3p": {"electrons_per_atom": 5.9, "centre_eV": -15.98, "lower_mark_eV": -16.1, "upper_mark_eV": -15.9}, "I 5p": {"electrons_per_atom": 5.7, "centre_eV": -4.57, "lower_mark_eV": -5.1, "upper_mark_eV": -4.1}, "Cl 3p": {"electrons_per_atom": 5.8, "centre_eV": -5.16, "lower_mark_eV": -5.6, "upper_mark_eV": -4.7}}, "shares_within_0.3_eV_of_the_valence_band_top_percent": {"I 5p": 3, "Cl 3p": 3, "the rest": 94}, "shares_within_0.3_eV_of_the_conduction_band_bottom_percent": {"I 5p": 4, "Cl 3p": 2, "the rest": 94}, "shares_of_the_highest_filled_state_percent": {"Cl 3p": 4, "I 5p": 4, "the rest": 92}, "shares_of_the_lowest_empty_state_percent": {"I 5p": 3, "Cl 3p": 1, "the rest": 96}}, "ground_state": {"method": "r²SCAN+rVV10", "program": "our DFT code", "energy_above_hull_meV_per_atom": 69, "magnetic_order": "antiferromagnetic"}, "notes_on_the_results": {"notes": ["The highest energy at which K 3p holds most of the states is −15.78 eV, and the next band begins 0.90 eV above that.", "The rest of the states lies in shells that aren't named, such as most elements' outer s, or in no orbital, as between the atoms. At the valence-band top and conduction-band bottom it is so large that the named shells are a poor description. Most metals' empty p shells aren't projected on, so their neighbours' counts and shares take in part of that weight.", "The remaining notes are on the crystal's structure and ground state.", "Each spin is spread over several atoms or lies between them. The spin density's absolute value adds up to 0.92 μB per formula unit, and the moments within atomic spheres, without their signs, to 0.09. The state that counts as parallel spins has a net moment of 1.00 μB per formula unit."]}, "run_times": {"this_property": ["Our DFT code, r²SCAN+rVV10 single point with density of states (30 atoms, 3×3×3 k-mesh, 180-point k-mesh for the density of states, spin-polarised): 11 min on 16 vCPUs (Intel Xeon)."]}}